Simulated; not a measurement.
{"fragment": "N", "formula": "N", "covered_by": "SiCl*, 11 in the cell, or 9.4 a nm²", "face": "CoSi(100)", "about": "Part of a network of reactions for the thermal atomic layer deposition of CoSi on itself. The slab was cut from the crystal at rev-vdW-DF2's lattice (a = 4.419 Å), and is 7.5 Å thick, with its lowest 50% of atoms held and Co and Si outermost. In rev-vdW-DF2 it had the lowest surface energy, by only 1 to 3%, of 29 endings of 6 low-index faces that aren't polar, each in its smallest cell, at chemical potentials midway between those of the film's equilibria with its two neighbouring solids. In rev-vdW-DF2's tests of this slab with Cl, CO and an adatom, a finer k-mesh than the energies' moved an energy of adsorption by up to 0.008 eV (0.5%), a wider cell (where the site was the same) by 0.005 eV (0.3%), and more held layers by 0.01 eV (0.7%), where the percentages are of those energies' mean size. The clean slab has no moment in rev-vdW-DF2, but r²SCAN+rVV10 has a magnetic state that is 20 meV an atom lower, which isn't used.", "method": "Plane-wave PAW DFT in our DFT code. rev-vdW-DF2 made the structures and vibrations, from starts that learned potentials proposed, and r²SCAN+rVV10, optB88-vdW and RPBE are single points on those structures. optB88-vdW is close kin to rev-vdW-DF2, so their agreement shows little. RPBE has no dispersion, so it binds large fragments too weakly, to the slab and to each other. A star marks what is adsorbed. Energies are electronic, with no zero-point energy unless they say so. PET-MAD ran with D3 dispersion. The slab is Co48Si48, with its lowest 48 atoms held, in a cell of 1.17 nm² by 25 Å, with a dipole correction. Its k-mesh is 2×2 shifted for structures and 3×3 for energies, which are extrapolated from a Gaussian smearing of 0.2 eV. Each energy had a search for lower electronic states. rev-vdW-DF2's also tested for a magnet, and the other methods have spin only where it found one. In a bond or a structure the slab's atoms are marked (s) and the layer's (l), and z is from the slab's highest atom under the layer alone. Atoms count as bonded within 1.22 times the sum of their covalent radii plus 0.1 Å, and hollows of different stacking aren't told apart. Wavenumbers are with the slab held still, so by the reduced mass the stretch of a bond to one of its atoms is too low, by up to about half where that atom is much the lighter. The layer is held still too, so the stretch of a heavy atom's bond to one of its light atoms can be several times too low. The layer's copies are spectators, and whatever the equation names is added to them. Every structure has that same count, which stay whole on the slab but are arranged anew, and its energy is taken against the layer alone, as its own search arranged it, which needn't be the lowest way. What is added can squeeze the spectators into the rest of a small cell, which can cost more than on a wide face at this coverage. Only a metal atom that is added, bare or in a complex, may bond to spectators, and not if one of its ligands is their like. Any other bond to one counts as another species, and so as another step. Whether such a layer would form, or last at a process's temperature, isn't tested here.", "the_layer_alone_in_rev-vdW-DF2": {"copies_by_their_bonds": {"Si to 2 Co and 3 Si": 5, "Si to 1 Co and 1 Si": 4, "Si to 3 Co and 2 Si": 1, "Si to 1 Co and 2 Si": 1}, "contacts_of_bonding_length_between_copies": {"Si–Si": 8}}, "known_errors": ["Against 9 binding energies of H, O and small molecules on Ru, Rh and Ir, derived from measurements, the mean absolute error was 0.33 eV (29% of the mean size) in rev-vdW-DF2, 0.49 (43%) in r²SCAN+rVV10, 0.33 (29%) in optB88-vdW and 0.29 (25%) in RPBE. In rev-vdW-DF2, all of them were too strong. RPBE's error is mostly that of NH₃ and two alkanes, which it binds too weakly or not at all. In rev-vdW-DF2, 7 differences between them of over 0.2 eV (0.61 on average) were 25% off, and 100% had the right sign. So rev-vdW-DF2 missed our pass mark (0.2 eV and 25%, with differences under 50% off and 85% right in sign). Trends between faces are barely tested. No measured case had a halogen, a precursor or a large ligand, or was on Mo or a compound.", "That check is of clean faces. Among spectators only two values were checked, water's binding among O on Ru and CO's barrier to burning among O on Rh (with 0.44 of a layer, against the measured 0.5), and the mean absolute error was 0.18 eV (20% of the mean size) in rev-vdW-DF2, 0.33 (37%) in r²SCAN+rVV10, 0.18 (21%) in optB88-vdW and 0.27 (30%) in RPBE. These are too few for a pass.", "A lower arrangement may exist. A fragment that is no step's reactant has seldom had such a start.", "Of 161 random states and tops on covered faces, a search twice as long from another seed found one lower by over 0.1 eV for 29 (18%), by 1.12 eV at most, and only a higher one for 25. It found one for 1 of the 2 that had none.", "In 14 random cases with no spin in the narrower cells, VASP's r²SCAN+rVV10 gave the saddles' heights over their two ends within 0.008 eV of this program's on average (1.0% of their mean size), and 0.04 eV at worst."], "search": "The learned potential PET-MAD relaxed 56 starts, and then 32 changes to the lowest. Some were set aside, as it bonded to a spectator (26 starts); a spectator broke up (22 starts); a spectator rose out of contact with the slab (1 start). Another learned potential relaxed the lowest again. DFT relaxed 2 of the proposed structures.", "reaction": "NH3(g) → N* + 1.5 H2(g)", "its_energy_eV": {"covered": {"rev-vdW-DF2": 1.46, "r²SCAN+rVV10": 1.56, "optB88-vdW": 1.35, "RPBE": 2.17, "range": "0.82 eV, 50% of their mean size (0.21 eV without RPBE)", "signs": "agree"}, "clean": {"rev-vdW-DF2": 0.79, "r²SCAN+rVV10": 0.77, "optB88-vdW": 0.69, "RPBE": 1.18}}, "rise_from_the_clean_face_eV": {"rev-vdW-DF2": 0.67, "r²SCAN+rVV10": 0.79, "optB88-vdW": 0.67, "RPBE": 0.99, "range": "0.32 eV, 41% of their mean size (0.12 eV without RPBE)", "signs": "agree"}, "in_rev-vdW-DF2": {"bonded": "N to 1 Co and 2 Si", "bonded_on_the_clean_face": "N to 1 Co and 2 Si", "bonds_to_the_slab_Å": {"N1–Si(s)": [1.74, 1.75], "N1–Co(s)": [1.88]}, "bader_charge_e": -1.87, "work_function_eV": {"the_layer_alone": 5.47, "with_it": 5.46}, "wavenumbers_cm-1": "478 599 673", "to_the_nearest_spectators_Å": ["N1–Si(l) 2.82", "N1–Si(l) 3.02", "N1–Si(l) 3.10"], "structure_Å": "N1 0.00 0.00 0.41; Si(s) -0.30 -1.16 -0.87; Si(s) -0.96 1.35 -0.12; Co(s) 1.75 0.42 -0.12; Si(l) 1.52 2.23 1.23; Si(l) 0.12 -2.87 1.33; Si(l) -3.01 0.49 0.99"}, "notes_on_the_results": {"doubts": ["N* on the clean face has a moment, but r²SCAN+rVV10 would make the whole slab a magnet. So that method ran without spin, and its energy includes rev-vdW-DF2's change with spin, of -0.01 eV."]}, "run_times": ["a search for a fragment's layers with the learned potential PET-MAD (132 atoms): 4,840 s on 16 vCPUs (AMD EPYC).", "anneals by molecular dynamics, and relaxations with a learned potential, and not DFT (118 atoms): 111 s on one shared H100.", "relaxations with a learned potential, and not DFT, 2 runs (118 to 119 atoms): 1 to 2 s each on one shared H100.", "rev-vdW-DF2 relaxation of a slab in our DFT code, 7 runs (118 to 119 atoms): 95 to 299 s each on 16 vCPUs (AMD EPYC, Intel Xeon).", "rev-vdW-DF2 single point on a slab in our DFT code, with a search for lower electronic states, 3 runs (118 to 119 atoms): 34 to 651 s each on 16 vCPUs (AMD EPYC).", "a search for a fragment's poses with the learned potential PET-MAD (97 atoms): 77 s on 16 vCPUs (AMD EPYC).", "a search for a fragment's poses among spectators with the learned potential PET-MAD (119 atoms): 758 s on 16 vCPUs (Intel Xeon).", "r²SCAN+rVV10 single point on a slab in our DFT code, with a search for lower electronic states, 2 runs (118 to 119 atoms): 224 to 338 s each on 16 vCPUs (AMD EPYC).", "optB88-vdW single point on a slab in our DFT code, with a search for lower electronic states, 2 runs (118 to 119 atoms): 60 to 126 s each on 16 vCPUs (AMD EPYC).", "RPBE single point on a slab in our DFT code, with a search for lower electronic states, 2 runs (118 to 119 atoms): 67 to 133 s each on 16 vCPUs (AMD EPYC, Intel Xeon).", "rev-vdW-DF2 force constants of an adsorbate by finite differences in our DFT code (119 atoms): 124 s on 16 vCPUs (AMD EPYC)."]}